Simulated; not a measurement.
{"formula": "Ag3IO6", "space_group": "C2/m", "property": "relaxed structure and formation energy", "method": {"name": "r²SCAN", "program": "dft", "known_error": "On oxides and halides in our tests, it missed measured formation enthalpies by 0.07 eV per atom and volumes by 1% on average. Its competing phases and elements may have used any of our builds. Put on one zero, their energies agreed within 0.13 meV per atom in nine of ten, but about one magnetic run in fifty ended in another state."}, "notes": ["A learned potential took the relaxation's first steps, and DFT finished it. No distortion of lower symmetry was looked for, except any that an order of spins or orbitals brings, so the crystal may be unstable against one.", "The values with spin–orbit coupling rest on a further run, with no atom moved. All the others leave it out.", "The hull is built from a list of measured and predicted phases of these elements, in the same method. Most of those were relaxed by a learned potential and then loosely by DFT, which in a few left the potential's cell as it was.", "In our tests the cohesive energies of 22 transition metals missed by 0.4 eV per atom on average, and a compound carries its elements' errors in proportion.", "A label such as Ag1 counts that element's sites, in the structure's order.", "The formation energy is relative to fcc Ag, solid I₂ and O₂ molecules.", "Our list of phases has no other structure of this formula, so none was compared.", "r²SCAN puts Cu's and Ag's filled d levels too high, so such a compound's gap is typically 0.8 to 1.5 eV too narrow, and can close."], "caution": "Some of these results are doubtful; see the notes after them.", "structure": {"cell": {"a": 10.651, "b": 5.346, "c": 4.942, "beta": 111.27}, "sites": [["Ag", "2a", 0, 0, 0], ["Ag", "4i", 0.2281, 0, 0.7165], ["I", "2d", 0, 0.5, 0.5], ["O", "4i", 0.3385, 0, 0.1882], ["O", "8j", 0.0813, 0.2477, 0.3358]], "relaxed_in": "r²SCAN", "before_relaxation": {"source": "a calculated one from the Alexandria database", "space_group": "C2/m", "cell": {"a": 10.954, "b": 5.44, "c": 5.085, "beta": 113.19}, "sites": [["Ag", "2a", 0, 0, 0], ["Ag", "4i", 0.2329, 0, 0.7112], ["I", "2d", 0, 0.5, 0.5], ["O", "4i", 0.3379, 0, 0.1804], ["O", "8j", 0.0819, 0.2479, 0.3437]]}}, "values": {"formation_energy_eV_per_atom": -0.191, "energy_above_hull_meV_per_atom": 53, "cohesive_energy_eV_per_atom": 2.88, "band_gap_eV": 0.29, "gap_is_direct": false, "least_direct_gap_eV": 0.43, "density_g_per_cm3": 6.92, "volume_Å3_per_atom": 13.11, "magnetic_order": "none", "formation_energy_with_spin_orbit_eV_per_atom": -0.182, "band_gap_with_spin_orbit_eV": 0.29, "least_direct_gap_with_spin_orbit_eV": 0.41, "dimensions_of_bonding": 3, "is_polar": false, "nearest_neighbours_Å": {"I–O": 1.85, "Ag–O": 2.05}, "neighbours": {"Ag1": "4 O at 2.05 Å [AgO₄ square, angles 80 to 100°]", "Ag2": "7 O (5 at 2.20 to 2.53 and 2 at 2.85 Å) [1 more O at 3.23 Å]", "I": "6 O (2 at 1.85 and 4 at 1.93 Å) [IO₆ octahedron, angles 86 to 94°]", "O1": "1 I at 1.85 Å and 3 Ag (1 at 2.20 and 2 at 2.85 Å)", "O2": "1 I at 1.93 Å and 3 Ag (1 at 2.05, 1 at 2.37 and 1 at 2.53 Å)"}, "shortest_distances_of_other_pairs_Å": {"Ag–Ag": 3.21}, "lowest_mixture_of_other_formulas": [{"formula": "Ag5IO6", "space_group": "R-3c", "share_of_atoms": 0.6, "formation_energy_eV_per_atom": -0.265, "structure_is_from": "the Materials Project"}, {"formula": "AgIO3", "space_group": "Pbca", "share_of_atoms": 0.25, "formation_energy_eV_per_atom": -0.319, "structure_is_from": "the Materials Project"}, {"formula": "O2", "space_group": "C2/m", "share_of_atoms": 0.15, "formation_energy_eV_per_atom": -0.028, "structure_is_from": "the Materials Project"}], "energy_above_that_mixture_meV_per_atom": 53}, "notes_on_the_results": {"notes": ["With a gap as narrow as this crystal's, r²SCAN can put the wrong valley lowest, as it does in Ge.", "Through its 4 O, Ag1 shares edges with 2 Ag, and corners with 4 Ag (Ag–O–Ag 112°) and 4 I. Through its 7 O, Ag2 shares edges with 5 Ag and 3 I, and corners with 4 Ag and 1 I. Through its 6 O, I shares edges with 6 Ag, and corners with 6 Ag.", "No lower state came from starting with parallel or opposed spins.", "The band gap is indirect, from Γ to a point near k = (0.57, 0.4, 0.09). The least direct gap lies at a point near k = (0.24, 0.41, 0.1). Here k is in the reciprocal axes of the conventional cell.", "Spin–orbit coupling changes the gap by at most a third, and on average narrows the direct gaps by under a third of the least one, so the bands are taken not to be inverted by it."]}, "run_times": {"relaxation_and_ground_state": ["The learned potential PET-MAD, first guess at the structure, which DFT may not use (10 atoms): 8 s on 4 vCPUs (AMD EPYC).", "r²SCAN single point, 7 runs (10 atoms): from 5 s (100 k-points) to 22 s (384 k-points) on 4 vCPUs, summing to 82 s.", "r²SCAN relaxation (10 atoms, 147 k-points, 6 steps): 11 s on 16 vCPUs (Intel Xeon).", "r²SCAN single point with band energies (10 atoms, 180 k-points, bands at 273 k-points): 14 s on 16 vCPUs (Intel Xeon).", "r²SCAN single point with band energies, 3 runs (10 atoms, 180 k-points): from 8 s (bands at 15 k-points) to 28 s (bands at 58 k-points) on 4 vCPUs, summing to 44 s.", "r²SCAN+SOC single point with band energies, 2 runs (10 atoms, 100 k-points): 14 s (bands at 13 k-points) and 17 s (with a search for the band edges over many further k-points) on 16 vCPUs (Intel Xeon).", "Together these used 24 vCPU-minutes."]}}